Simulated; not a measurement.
{"formula": "IrZn2Al", "space_group": "I4/mmm", "property": "optical response and colour of a metal", "method": {"name": "r²SCAN", "program": "dft", "known_error": "In our tests on 21 metals, its reflectance near 633 nm missed the measured one by 4 percentage points in the median, but by 19 to 28 in copper, TiN and AuAl₂, and in an earlier test by 38 in VN."}, "notes": ["The spectrum is that of independent particles, without local fields or spin–orbit coupling. The free electrons' damping isn't calculated, but taken as 0.1 eV. The transitions between bands are smeared by 0.1 eV, and their lifetimes, which would smooth peaks and dips, are left out.", "A reflectance is a flat surface's at normal incidence, and the colour is that of its mirror reflection in daylight. They and ε are means over polarisations. The film is free-standing and has that mean ε, and the sunlight is AM1.5G. The sphere is far smaller than the wavelength, and a value for a range is a mean over photon energy.", "The lowest plasmon is taken as the first energy at which ε₁ rises through zero with an ε₂ under 2, or under 5 if that zero is sharp. The strongest peak of energy loss can lie far higher. Over 8 eV ε₁ often grazes zero, so the plasmon can be many eV wide, and another zero could have counted. Its energy hasn't been tested against measurement."], "values": {"unscreened_plasma_energy_of_free_electrons_eV": 5.97, "least_unscreened_plasma_energy_over_polarisations_eV": 4.44, "polarisation_of_plasmon_and_onset": "across c", "lowest_plasmon_eV": 16.98, "interband_onset_eV": null, "reflectance_percent": {"450 nm": 45, "550 nm": 42, "633 nm": 42, "650 nm": 42}, "permittivity_at_633_nm": {"ε1": 7.8, "ε2": 13}, "interband_ε2": {"0.5 eV": 9.0, "0.75 eV": 8.4, "1 eV": 7.6, "1.25 eV": 6.0, "1.5 eV": 6.8, "2 eV": 13, "3 eV": 17, "5 eV": 13}, "colour_CIELAB": {"L*": 71, "a*": 1, "b*": -4, "C*": 4}, "sunlight_absorbed_by_an_opaque_piece_percent": 48, "daylight_through_a_10_nm_film_percent": 31, "width_of_hyperbolic_range_eV": 0.12, "absorption_of_a_small_sphere_in_water_um2_per_um3": {"400 to 700 nm": 12, "700 to 1350 nm": 8.8}, "mean_interband_ε2_from_800_to_2500_nm": 7.4}, "structure": {"cell": {"a": 3.676, "c": 8.099}, "sites": [["Ir", "2a", 0, 0, 0], ["Zn", "4d", 0, 0.5, 0.25], ["Al", "2b", 0, 0, 0.5]], "relaxed_in": "r²SCAN", "starting_structure": "a calculated one from the Alexandria database"}, "ground_state": {"method": "r²SCAN", "program": "dft", "energy_above_hull_meV_per_atom": 75, "magnetic_order": "none"}, "notes_on_the_results": {"notes": ["The free electrons' plasma energy is 5.97 eV (6.6 across c and 4.4 along c). The plasmon is given for light polarised across c, where the crystal conducts best. That polarisation's ε₁ first rises through zero at 1.54 eV, but with an ε₂ of 7.7 that is too damped to count as a plasmon. The lowest zero that is sharp, or has little loss, is the plasmon at 16.98 eV.", "Up to 8 eV, the mean ε₂ of the transitions between bands has a local peak of 17 at 2.9 eV. For light polarised across c, the ε₂ of the transitions between bands is already over 1 at 0.3 eV, the lowest energy that is looked at, so no onset is given. A clear window, in which it stays under 1 just above the plasmon, is looked for only where the plasmon lies under 5 eV.", "At 633 nm, depending on the polarisation, it reflects 41% across c and 44% along c, a contrast of 2 points by the unrounded values.", "Between 0.5 and 5 eV, a small sphere of it in water absorbs with its most prominent peak at 1.45 eV, where its cross-section for each volume is 17 μm² per μm³ and ε is −3.6 + 6.8i for the polarisation that absorbs most. By 5 eV that cross-section has risen further, to 39. The sphere's plasmon needs ε₁ near −3.5 and a small ε₂.", "From 1.26 eV to 1.38 eV the crystal is hyperbolic: ε₁ is negative for one polarisation and positive for another, and in both larger in size than ε₂. The loss matters least at 1.35 eV, where ε is −8.3 + 6.7i across c and 10 + 8.4i along c. Its lower end is set by the positive ε₁, and just beyond it ε is 8.1 + 8.3i along c. Its upper end is set by the negative ε₁, and just beyond it ε is −6.3 + 6.6i across c."]}, "run_times": {"this_property": ["r²SCAN single point with independent-particle optics (4 atoms, 1,152 k-points, 288-point k-mesh for the optics, 46 bands, k·p interpolation between the k-points): 26 s on 4 vCPUs (AMD EPYC)."]}}